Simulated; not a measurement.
{"formula": "CoPO4", "space_group": "Pca2_1", "property": "effective masses", "method": {"name": "r²SCAN+U without spin–orbit coupling or phonons, as the bare bands' conductivity masses, averaged over each edge's carriers at 300 K", "program": "The DFT code and BoltzTraP2 26.3.1"}, "notes": ["A carrier's mass is the harmonic mean over directions.", "The distance to the next band is the least at one k-point, among the states within 0.1 eV of the edge.", "A density-of-states mass is that of one band with both spins which would hold as many carriers.", "The moments are held in their order, which a real crystal may have lost at 300 K. Another order, even of nearly the same energy, can halve or double a heavy mass.", "Values are capped at 50 mₑ. A heavier mass is only rough, and the interpolation's noise can make it far too light.", "These masses can depend strongly on the U, and with the same U two codes differed by a quarter in one of our tests. Real carriers in such a crystal may hop as small polarons, which are left out.", "Coordinates of k are in the reciprocal axes of the conventional cell.", "The remaining notes are on the crystal's structure and ground state.", "In our tests on oxides, the gap in r²SCAN with a U missed measured ones by 0.5 eV on average, and was about as often too wide as too narrow.", "r²SCAN+U can choose the wrong magnetic order, or give one to a crystal that really has none."], "caution": "Some of these results are doubtful; see the notes after them.", "structure": {"cell": {"a": 10.237, "b": 5.222, "c": 13.396}, "sites": [["Co", "4a", 0.032, 0.1009, 0], ["Co", "4a", 0.2126, 0.4821, 0.2484], ["P", "4a", 0.0373, 0.6028, 0.8743], ["P", "4a", 0.2178, 0.9865, 0.6267], ["O", "4a", -0.0047, 0.5612, 0.4665], ["O", "4a", -0.0034, 0.8804, 0.8961], ["O", "4a", 0.0367, 0.4887, 0.281], ["O", "4a", 0.0706, 1.0071, 0.6052], ["O", "4a", 0.1847, 0.5886, 0.8542], ["O", "4a", 0.2072, 0.0815, 0.0348], ["O", "4a", 0.2513, 0.1438, 0.2206], ["O", "4a", 0.2531, 0.7045, 0.6457]], "relaxed_in": "r²SCAN+U (U = 2.3 eV on Co)", "starting_structure": "a calculated one from the Materials Project"}, "values": {"electron_mass_mₑ": 12, "electron_masses_by_direction_mₑ": {"along a": 7.7, "along b": 9.5, "along c": "over 50"}, "electron_density_of_states_mass_mₑ": 8.2, "effective_density_of_conduction_states_at_300_K_per_cm3": 5.9e+20, "conduction_bottom_at": "zone-boundary point k = (0, 0.5, 0)", "distance_to_the_next_conduction_band_of_its_spin_eV": 0.0, "distance_to_the_conduction_bottom_of_the_other_spin_eV": 0.04, "hole_mass_mₑ": 14, "hole_masses_by_direction_mₑ": {"along c": 7.6, "along b": 19, "along a": 32}, "hole_density_of_states_mass_mₑ": 10, "effective_density_of_valence_states_at_300_K_per_cm3": 8.3e+20, "valence_top_at": "near k = (0, 0.31, 0)", "distance_to_the_next_valence_band_of_its_spin_eV": 0.0, "distance_to_the_valence_top_of_the_other_spin_eV": 0.03}, "ground_state": {"method": "r²SCAN+U", "program": "dft", "energy_above_hull_meV_per_atom": 69, "magnetic_order": "ferrimagnetic"}, "notes_on_the_results": {"notes": ["Electrons, whose edge lies at the zone-boundary point k = (0, 0.5, 0): 7.73 mₑ along a, 9.54 along b and 91 along c, with a harmonic mean of 12.2. Their density-of-states mass, that of one band with both spins which would hold as many carriers as all their valleys do, is 8.22 mₑ. At the edge's own wavevector, the next band of its spin lies 0.01 eV higher. Among the states within 0.1 eV of the edge, that vertical distance falls to zero. The other spin's edge lies about 0.04 eV higher.", "The gap of these bands, 1.60 eV, is well under HSE06's, 3.00, but HSE06 can overstate the gaps of such compounds, so either may be the nearer.", "The remaining notes are on the crystal's structure and ground state.", "Another structure of this formula, one from the Materials Project in space group Cmcm, lies 54 meV per atom below the crystal.", "Another structure of this formula, one from the Materials Project in space group Pnma, lies 47 meV per atom below the crystal.", "Its opposed Co moments are equal, as in an antiferromagnet, and it counts as ferrimagnetic only because no symmetry relates their sites."], "on_the_method": {"known_error": "We have no test on magnets or on bands as narrow as its electrons' and holes', whose masses depend strongly on the functional and the U, and whose real carriers often hop as small polarons."}}, "run_times": {"this_property": ["r²SCAN+U single point with band energies, 8 runs (48 atoms, 72 k-points, spin-polarised): from 57 s (bands at 1 k-point) to 15 min (bands at 160 k-points) on 16 vCPUs, summing to 52 min.", "BoltzTraP2, band interpolation and Boltzmann transport (48 atoms, 33 bands, 217 irreducible k-points): 5 s on 4 vCPUs (Intel Xeon).", "Together these used 14 vCPU-hours."]}}